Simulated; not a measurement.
{"formula": "C4H9ClO2S", "space_group": "P2_1/c", "property": "Bader charges", "method": {"name": "r²SCAN+rVV10, with Bader's analysis of the density", "program": "our DFT code", "known_error": "In our tests on over 100 crystals, our DFT code's and VASP's mean charges of an element differed by 0.01 e in the median, and by about 0.3 e at most, in perchlorates, where our DFT code's match a calculation with all the electrons."}, "notes": ["Sites are numbered by element in the order of the structure's list, and are given only where an element's atoms differ by 0.05 e or more.", "A Bader charge is not an oxidation state: in a salt it's usually smaller, and in an alloy it also counts how the atoms share the space.", "Our own script averages the atoms' charges, and gives any maximum of the density on a bond between two like atoms of a non-metal or metalloid to those atoms.", "The remaining notes are on the crystal's structure and ground state.", "In a crystal of molecules, the gap in r²SCAN+rVV10 was typically 35 to 45% narrower than by G₀W₀ in our tests."], "values": {"mean_charges_e": {"C": 0.29, "H": 0.18, "O": -1.24, "S": 0.44, "Cl": -0.76}, "charges_of_unlike_sites_e": {"C1": -0.2, "C2": -0.19, "C3": -0.2, "C4": 1.73, "H1": 0.12, "H2": 0.14, "H3": 0.1, "H4": 0.62, "H5": 0.12, "H6": 0.13, "H7": 0.17, "H8": 0.13, "H9": 0.12}, "mean_basin_volumes_Å3": {"C": 9.1, "H": 5.2, "O": 17.4, "S": 16.4, "Cl": 33.0}}, "structure": {"cell": {"a": 6.951, "b": 7.272, "c": 14.291, "beta": 110.34}, "sites": [["C", "4e", 0.2219, 0.2372, 0.2576], ["C", "4e", 0.2126, 0.2189, 0.5611], ["C", "4e", 0.2289, 0.5824, 0.1772], ["C", "4e", 0.2771, 0.0882, 0.0481], ["H", "4e", 0.0568, 0.2393, 0.7255], ["H", "4e", 0.047, 0.2102, 0.5458], ["H", "4e", 0.0627, 0.5657, 0.1464], ["H", "4e", 0.2333, 0.5987, 0.4473], ["H", "4e", 0.2603, 0.0924, 0.256], ["H", "4e", 0.2871, 0.2098, 0.8334], ["H", "4e", 0.2554, 0.1233, 0.5122], ["H", "4e", 0.2785, 0.6387, 0.2526], ["H", "4e", 0.2853, 0.6668, 0.129], ["O", "4e", 0.1887, 0.0324, 0.9553], ["O", "4e", 0.3937, 0.5029, 0.6154], ["S", "4e", 0.3456, 0.1396, 0.6859], ["Cl", "4e", 0.2805, 0.6534, 0.919]], "relaxed_in": "r²SCAN+rVV10", "starting_structure": "a measured one from the Crystallography Open Database"}, "ground_state": {"method": "r²SCAN+rVV10", "program": "our DFT code", "energy_above_hull_meV_per_atom": 104, "magnetic_order": "none"}, "run_times": {"this_property": ["Our DFT code, r²SCAN+rVV10 single point with Bader charges (68 atoms, 75 k-points): 28 s on 16 vCPUs (AMD EPYC)."]}}